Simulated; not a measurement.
{"formula": "ThC", "space_group": "Fm-3m", "property": "relaxed structure and ground state", "method": {"name": "r²SCAN+D4", "program": "dft", "in_general": "The crystal is relaxed with density functional theory in a plane-wave PAW code, using r²SCAN+D4, with spin. That is r²SCAN, a meta-GGA functional, with the D4 correction for dispersion forces. DFT starts from a learned potential's guess (PET-MAD or PET-OMat) where that lies near the starting structure, and from the starting structure too where the guess goes far. A few collinear magnetic orders are tried wherever a moment survives, and the relaxation keeps the starting symmetry unless such an order lowers it. All this is at 0 K, for perfectly ordered crystals, without zero-point energy, spin–orbit coupling or a Hubbard U. D4 adds an attraction between pairs of atoms, whose strength goes by their elements, their numbers of neighbours and their estimated charges, and a term for triples. For many elements the pairs' strength can change abruptly with the number of neighbours, which put steps of up to 40 meV per atom in the energies of their measured crystals as we scaled the cells. Such steps turned up with Be, Na, Mg, K, Ca, Cr, Mn, Fe, Co, Ni, Rb, Sr, Tc, Ru, Pd, In, Sn, Cs, Ba, Eu, Re, Os, Tl and Pb, though seldom with some of them. Smaller ones, of up to about 7 meV per atom, also turned up with some of the other elements, most often Mo and W."}, "notes": ["Thorium has no stable isotope, so this crystal is radioactive."], "values": {"volume_Å3_per_atom": 19.14, "density_g_per_cm3": 10.59, "formation_energy_eV_per_atom": -0.423, "band_gap_eV": 0.0, "magnetic_order": "none"}, "structure": {"cell": {"a": 5.35}, "sites": [["Th", "4a", 0, 0, 0], ["C", "4b", 0.5, 0.5, 0.5]], "relaxed_in": "r²SCAN+D4", "starting_structure": "a calculated one from the Materials Project", "before_relaxation": {"space_group": "Fm-3m", "cell": {"a": 5.363}, "sites": [["Th", "4a", 0, 0, 0], ["C", "4b", 0.5, 0.5, 0.5]]}}, "notes_on_the_results": {"notes": ["Relaxed ThC: space group Fm-3m, 2 atoms in the primitive cell, 19.14 Å³ per atom, 10.59 g/cm³", "Neighbours: Th has 6 C at 2.67 Å and 12 Th at 3.78 Å [ThC₆ octahedron]. C has 6 Th at 2.67 Å.", "Formation energy: −0.423 eV per atom, from fcc Th (space group Fm-3m) and graphite (space group P6_3/mmc).", "Magnetism: no moments. No lower state came from starting with parallel spins.", "Band gap (r²SCAN+D4): none, so it is a metal. The density of states at the Fermi level, averaged over about 0.1 eV, is 0.41 per eV per atom."]}, "run_times": {"this_calculation": ["r²SCAN+D4 single point, 4 runs (2 atoms): from 3 s (6×6×6 k-mesh, spin-polarised) to 4 s (11×11×11 k-mesh, spin-polarised, light settings) on 4 vCPUs (AMD EPYC), summing to 13 s.", "r²SCAN+D4 relaxation, 2 runs (2 atoms): 5 s (14×14×14 k-mesh, 4 steps) and 6 s (5,488 k-points, 3 steps) on 4 vCPUs (AMD EPYC).", "r²SCAN+D4 single point with band energies (2 atoms, 11×11×11 k-mesh, bands at 177 k-points): 3 s on 4 vCPUs (AMD EPYC).", "Together these used 1.8 vCPU-minutes."]}}